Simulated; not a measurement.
{"material": "amorphous SiO₂/largely crystalline HfO₂ with an oxide layer of 75% Gd and 25% Ge", "family": "dipole layers between amorphous silica and largely crystalline hafnia", "design": {"dopant": "Ge", "codopant": "Gd", "share": 75}, "added_cations_1e14_per_cm2": {"Gd": 5.44, "Ge": 1.81}, "method": "Learned potentials made this structure. NEP89 quenched the two films, and PET-MAD relaxed them, and then, with every mass set to 25 u, melted the middle of the stack at 5000 K, held it at 3200 K for 4.5 ps, cooled it to 1400 K in 9 ps and then to 100 K, and relaxed it. r²SCAN in VASP at 420 eV (PAW, Γ point, dipole correction) then relaxed it for up to 12 steps, towards 0.12 eV/Å. Atoms tagged 0 stayed where the potentials put them, and those tagged 2 moved as one body. A threshold shift is the vacuum step of a blank, which is the same stack with a layer of HfO₂, less this stack's. The learned potential is poor for open 4f shells, so it melted Y in place of Gd, and only the DFT relaxation tells the two apart. There Gd is trivalent, with its 4f electrons held in the core, so their levels are left out of the gap. Our DFT code has no PAW file of Eu, Gd or Yb with 4f in the core, so VASP calculated these cells. The undoped ones are our DFT code's.", "check_against_measurements": "This method missed its check: for six elements, differences between mean shifts were 0.32 V off, where 0.25 was allowed and predicting no change gives 0.44. That supports a large change's direction, and not its size. The other quantities are unchecked. Measured with Gd alone, in other stacks: about −0.35 V from a cap of unknown dose, though +0.11 V without the gate's silicon overlayer (Caraveo-Frescas et al., Applied Physics Letters, 2012). No measured shift was compared for Ge.", "limits": "There is no silicon channel, gate metal or fixed charge, and the layer was put at the interface by hand. The potentials have no explicit long-range electrostatics. PET-MAD's energies favour large dipoles more than r²SCAN's do, so it probably exaggerates differences between layers. The slab's free faces can set its gap. The melt's height is fixed by an assumed volume for each oxide, which the added thickness mostly repeats.", "note": "This is one small glass. Its step scatters from glass to glass by 0.6 to 1.2 V, depending on the layer, so only the mean of many is a prediction. A state's shares are of its weight inside VASP's PAW spheres, and another division would give other shares.", "zero_of_the_shifts": "The blank only adds HfO₂ to HfO₂, which should shift nothing, yet its vacuum step lies 0.26 ± 0.05 V from that of the stack with no layer, for an unknown cause. So the zero of these shifts is unsure by about that much, and those from the blank were mostly more negative than the measured ones.", "threshold_shift_of_all_cells_V": {"mean": -0.382, "standard_error": 0.074, "cells": 127, "mean_from_the_stack_with_no_layer": -0.122}, "r2SCAN": {"vacuum_step_hafnia_less_silica_eV": -1.92, "slab_gap_eV": 3.99, "highest_filled_state_shares": {"Si": 0.0, "O": 0.93, "Hf": 0.04, "Gd": 0.02, "Ge": 0.01}, "lowest_empty_state_shares": {"Si": 0.0, "O": 0.14, "Hf": 0.86, "Gd": 0.0, "Ge": 0.0}, "threshold_shift_V": 0.319, "largest_force_left_eV_per_angstrom": 0.176, "dopants": {"Gd": {"effective_coordination_number": 5.39, "oxygen_bond_angstrom": 2.303, "share_of_its_oxygens_on_Si": 0.3, "share_of_its_oxygens_on_Hf": 0.67}, "Ge": {"effective_coordination_number": 3.99, "oxygen_bond_angstrom": 1.761, "share_of_its_oxygens_on_Si": 0.25, "share_of_its_oxygens_on_Hf": 0.5}}, "Si_O_Si_bridges": 44, "oxygens_on_one_Si": 9, "O_O_bonds": 0}, "structure_from_the_learned_potentials": {"cell_angstrom": [10.5, 10.5, 29.0], "elements": "Si Si Si Si O Si O O O O O O O O Si O Si O O O O Si Si O Si O Si Si O Si O Si O O Si O O Si Si O Si O O O Si O Si O O O O O O O O Si O O O Si O O O O O O Si O O O Si O O O O Hf Hf Hf O O Hf O Hf O Hf O O Hf O O Hf Hf O O Hf Hf O O Hf Hf O O O O Hf O O Hf O Hf O O Hf O O O O O O O Hf O O O O Hf Hf O O O O O Hf Hf O O O O O O O O Hf Hf Gd O O O O O Gd O Ge O O O Gd O Gd Ge O O Gd O Gd", "tags": "101101010100101010011001100100000010100100011100110111110010110101011110122222222111122111122121111111221112212121212212111211212211122212122222111111111111111111111", "positions_angstrom": [[5.799, 1.172, 10.57], [0.029, 0.477, 6.178], [3.802, 5.274, 12.031], [1.266, 0.91, 9.732], [0.359, 4.674, 5.539], [3.434, 5.02, 15.054], [9.82, 3.483, 7.561], [1.852, 5.188, 15.258], [0.684, 6.24, 7.748], [7.215, 1.136, 11.297], [0.181, 1.954, 5.526], [3.672, 9.9, 7.83], [9.84, 7.622, 10.017], [10.15, 7.222, 5.55], [4.774, 3.871, 9.482], [7.643, 7.976, 5.628], [10.26, 6.273, 9.123], [6.54, 6.491, 7.426], [8.519, 3.264, 5.258], [5.639, 0.042, 9.409], [9.154, 9.081, 12.297], [5.299, 6.483, 8.438], [2.772, 0.63, 7.229], [5.097, 6.267, 11.922], [8.807, 1.589, 10.528], [7.267, 3.893, 7.48], [9.726, 9.904, 8.699], [6.429, 7.018, 12.482], [4.418, 3.445, 7.929], [9.18, 8.419, 6.054], [9.658, 9.838, 5.378], [4.358, 3.107, 6.359], [4.987, 6.878, 5.347], [2.139, 1.494, 8.457], [0.868, 5.554, 11.798], [1.559, 10.446, 6.386], [9.222, 1.66, 12.145], [0.732, 6.16, 6.118], [6.57, 6.749, 5.837], [5.183, 7.962, 9.07], [3.713, 6.039, 6.01], [9.44, 8.628, 7.673], [3.912, 6.239, 7.614], [5.65, 2.638, 9.963], [4.507, 9.417, 9.141], [6.087, 8.569, 12.869], [8.556, 4.02, 8.435], [9.779, 0.637, 7.622], [4.624, 0.926, 11.654], [10.29, 6.648, 12.389], [2.232, 6.563, 5.617], [0.086, 1.876, 10.221], [5.588, 5.272, 9.436], [7.732, 6.985, 11.51], [8.382, 2.979, 9.702], [9.246, 7.654, 11.584], [7.074, 5.351, 5.187], [8.817, 5.601, 8.758], [0.703, 4.178, 12.588], [9.993, 3.36, 5.95], [0.578, 5.373, 10.199], [2.07, 0.799, 11.23], [3.708, 4.437, 5.662], [0.742, 9.916, 9.344], [3.584, 1.677, 6.27], [3.86, 4.557, 13.515], [7.146, 3.866, 5.856], [3.76, 4.198, 10.761], [3.524, 9.343, 10.437], [8.74, 0.072, 9.784], [3.395, 10.376, 11.67], [5.812, 2.971, 5.625], [9.951, 5.672, 18.002], [0.789, 6.628, 23.76], [7.792, 6.627, 23.753], [4.292, 0.008, 22.282], [6.041, 2.673, 23.383], [7.791, 0.01, 22.284], [6.041, 4.144, 21.99], [9.543, 6.672, 21.797], [9.54, 2.673, 23.39], [5.773, 0.42, 17.846], [4.97, 9.411, 14.321], [2.648, 10.491, 18.267], [4.387, 9.381, 18.494], [6.042, 6.671, 21.797], [9.542, 4.144, 21.999], [4.189, 4.123, 18.304], [3.866, 9.259, 16.05], [5.855, 5.497, 18.11], [9.721, 6.83, 19.625], [7.792, 5.258, 22.28], [7.787, 3.821, 23.81], [0.801, 2.693, 19.86], [0.792, 5.26, 22.286], [9.455, 1.973, 16.189], [0.721, 0.209, 20.111], [0.991, 7.931, 19.637], [0.852, 4.086, 18.409], [2.516, 1.514, 19.615], [1.23, 7.91, 16.29], [2.537, 2.826, 18.047], [2.538, 1.424, 21.8], [2.54, 9.396, 21.999], [9.601, 1.517, 19.698], [8.898, 3.198, 18.859], [5.76, 0.64, 14.336], [0.789, 0.011, 22.286], [6.043, 1.421, 21.8], [5.894, 6.768, 19.671], [2.537, 6.675, 21.802], [4.226, 8.028, 20.087], [4.291, 5.259, 22.281], [4.265, 4.048, 16.122], [4.293, 6.625, 23.756], [6.24, 8.385, 18.562], [9.54, 9.395, 21.994], [4.292, 3.818, 23.808], [4.405, 0.206, 20.125], [6.042, 9.393, 21.993], [5.923, 1.534, 19.626], [7.757, 0.597, 20.028], [6.136, 3.011, 18.186], [0.791, 1.378, 23.761], [7.878, 0.628, 15.808], [7.687, 4.517, 17.819], [2.541, 2.672, 23.386], [9.778, 0.665, 17.777], [7.79, 9.069, 23.81], [0.788, 9.07, 23.811], [9.202, 8.408, 18.5], [2.486, 5.324, 18.215], [2.6, 6.747, 19.7], [2.54, 7.923, 23.387], [4.292, 9.068, 23.81], [0.791, 3.821, 23.813], [0.8, 5.443, 20.181], [7.791, 1.378, 23.759], [4.284, 5.419, 20.116], [4.29, 1.376, 23.755], [2.541, 4.145, 21.997], [9.54, 1.424, 21.803], [6.042, 7.921, 23.383], [9.54, 7.922, 23.383], [7.693, 9.539, 17.373], [9.126, 7.843, 15.151], [10.189, 1.333, 14.496], [4.253, 2.718, 19.849], [7.981, 5.868, 16.356], [3.318, 9.748, 13.135], [6.058, 1.947, 16.09], [2.407, 6.106, 11.957], [2.965, 7.733, 16.209], [7.816, 3.222, 16.196], [6.849, 6.264, 13.874], [3.934, 6.644, 15.227], [10.434, 6.088, 15.798], [0.078, 3.577, 16.617], [0.714, 9.418, 18.113], [7.539, 7.138, 15.226], [7.813, 5.859, 19.92], [6.502, 8.498, 15.67], [0.684, 2.124, 12.669], [3.314, 7.69, 17.934], [8.212, 0.152, 13.383]]}, "structure_after_r2SCAN": {"cell_angstrom": [10.5, 10.5, 29.0], "elements": "Si Si Si Si O Si O O O O O O O O Si O Si O O O O Si Si O Si O Si Si O Si O Si O O Si O O Si Si O Si O O O Si O Si O O O O O O O O Si O O O Si O O O O O O Si O O O Si O O O O Hf Hf Hf O O Hf O Hf O Hf O O Hf O O Hf Hf O O Hf Hf O O Hf Hf O O O O Hf O O Hf O Hf O O Hf O O O O O O O Hf O O O O Hf Hf O O O O O Hf Hf O O O O O O O O Hf Hf Gd O O O O O Gd O Ge O O O Gd O Gd Ge O O Gd O Gd", "tags": "101101010100101010011001100100000010100100011100110111110010110101011110122222222111122111122121111111221112212121212212111211212211122212122222111111111111111111111", "positions_angstrom": [[5.801, 1.17, 10.54], [0.029, 0.477, 6.178], [3.789, 5.228, 11.916], [1.26, 0.909, 9.712], [0.359, 4.674, 5.539], [3.62, 4.914, 14.883], [9.82, 3.483, 7.561], [2.067, 5.166, 15.19], [0.684, 6.24, 7.748], [7.218, 1.118, 11.259], [0.181, 1.954, 5.526], [3.672, 9.9, 7.83], [9.928, 7.603, 9.984], [10.15, 7.222, 5.55], [4.789, 3.862, 9.45], [7.643, 7.976, 5.628], [10.277, 6.236, 9.114], [6.54, 6.491, 7.426], [8.519, 3.264, 5.258], [5.646, 0.049, 9.374], [9.159, 9.042, 12.212], [5.299, 6.483, 8.438], [2.772, 0.63, 7.229], [5.091, 6.193, 11.81], [8.795, 1.611, 10.512], [7.267, 3.893, 7.48], [9.726, 9.904, 8.699], [6.44, 6.974, 12.273], [4.418, 3.445, 7.929], [9.18, 8.419, 6.054], [9.658, 9.838, 5.378], [4.358, 3.107, 6.359], [4.987, 6.878, 5.347], [2.139, 1.494, 8.457], [0.84, 5.542, 11.803], [1.559, 10.446, 6.386], [9.194, 1.777, 12.118], [0.732, 6.16, 6.118], [6.57, 6.749, 5.837], [5.2, 7.961, 9.066], [3.713, 6.039, 6.01], [9.44, 8.628, 7.673], [3.912, 6.239, 7.614], [5.665, 2.651, 9.969], [4.522, 9.412, 9.122], [6.031, 8.508, 12.615], [8.556, 4.02, 8.435], [9.779, 0.637, 7.622], [4.603, 0.924, 11.595], [10.255, 6.642, 12.389], [2.232, 6.563, 5.617], [0.088, 1.88, 10.214], [5.605, 5.26, 9.417], [7.742, 6.969, 11.296], [8.376, 2.993, 9.695], [9.242, 7.634, 11.496], [7.074, 5.351, 5.187], [8.817, 5.601, 8.758], [0.622, 4.26, 12.74], [9.993, 3.36, 5.95], [0.545, 5.305, 10.216], [2.073, 0.796, 11.186], [3.708, 4.437, 5.662], [0.742, 9.914, 9.336], [3.584, 1.677, 6.27], [3.889, 4.414, 13.335], [7.146, 3.866, 5.856], [3.692, 4.183, 10.644], [3.524, 9.328, 10.4], [8.751, 0.08, 9.784], [3.381, 10.366, 11.62], [5.812, 2.971, 5.625], [10.168, 5.543, 17.572], [0.963, 6.445, 23.35], [7.966, 6.445, 23.343], [4.466, -0.174, 21.873], [6.215, 2.49, 22.973], [7.966, -0.172, 21.874], [6.216, 3.961, 21.58], [9.718, 6.49, 21.388], [9.715, 2.49, 22.98], [5.826, 0.309, 17.478], [5.04, 9.375, 14.104], [2.796, 10.399, 17.909], [4.488, 9.231, 18.066], [6.217, 6.489, 21.387], [9.716, 3.961, 21.589], [4.387, 3.969, 18.046], [3.934, 9.114, 15.792], [5.988, 5.379, 17.745], [9.896, 6.636, 19.24], [7.966, 5.076, 21.87], [7.962, 3.638, 23.4], [0.959, 2.536, 19.398], [0.966, 5.078, 21.876], [9.533, 1.894, 16.007], [0.895, 0.056, 19.745], [1.115, 7.746, 19.355], [1.067, 3.946, 17.953], [2.67, 1.374, 19.238], [1.283, 7.807, 15.708], [2.754, 2.696, 17.681], [2.712, 1.241, 21.39], [2.714, 9.214, 21.589], [9.799, 1.333, 19.299], [9.13, 2.963, 18.296], [5.874, 0.578, 14.065], [0.964, -0.172, 21.876], [6.217, 1.238, 21.39], [6.056, 6.637, 19.282], [2.712, 6.492, 21.392], [4.367, 7.823, 19.618], [4.466, 5.077, 21.872], [4.48, 3.906, 15.866], [4.467, 6.443, 23.346], [6.362, 8.257, 18.19], [9.715, 9.212, 21.584], [4.466, 3.636, 23.398], [4.564, -0.001, 19.747], [6.216, 9.21, 21.583], [6.07, 1.33, 19.25], [7.925, 0.436, 19.609], [6.349, 2.904, 17.953], [0.965, 1.196, 23.351], [7.944, 0.618, 15.606], [7.841, 4.408, 17.492], [2.715, 2.49, 22.976], [9.958, 0.454, 17.437], [7.964, 8.887, 23.401], [0.962, 8.888, 23.401], [9.36, 8.226, 18.228], [2.721, 5.175, 17.881], [2.731, 6.586, 19.323], [2.714, 7.74, 22.977], [4.466, 8.885, 23.4], [0.966, 3.638, 23.403], [0.97, 5.239, 19.779], [7.966, 1.195, 23.35], [4.467, 5.259, 19.764], [4.465, 1.194, 23.345], [2.716, 3.963, 21.587], [9.715, 1.241, 21.394], [6.216, 7.739, 22.973], [9.714, 7.739, 22.974], [7.903, 9.4, 17.042], [9.077, 7.98, 15.186], [10.246, 1.177, 14.342], [4.414, 2.524, 19.518], [8.07, 5.797, 16.073], [3.301, 9.732, 13.075], [6.119, 1.937, 15.782], [2.391, 6.069, 11.932], [3.005, 7.574, 15.818], [7.939, 3.196, 15.85], [6.978, 6.247, 13.64], [4.164, 6.518, 15.006], [10.51, 5.968, 15.305], [0.288, 3.429, 16.183], [0.925, 9.18, 17.714], [7.558, 7.117, 15.039], [7.985, 5.636, 19.509], [6.477, 8.461, 15.388], [0.718, 2.137, 12.63], [3.105, 7.693, 17.588], [8.228, 0.146, 13.292]]}, "run_times": ["melt and quench of 2 cells with the learned potential PET-MAD, 64 runs (165 atoms): 3,140 to 6,475 s each on 4 vCPUs (AMD EPYC, Intel Xeon).", "r²SCAN relaxation in VASP, 128 runs (165 atoms): 1,196 to 7,557 s each on 16 vCPUs (AMD EPYC, Intel Xeon).", "HSE06 single point in VASP, 4 runs (165 atoms): 1,632 to 2,377 s each on 16 vCPUs (AMD EPYC)."]}